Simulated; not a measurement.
{"formula": "CsSrCl3", "space_group": "P4/mbm", "property": "relaxed structure and formation energy", "method": {"name": "r²SCAN+rVV10", "program": "dft", "known_error": "On compounds with a large volume per atom in our tests, it missed measured formation enthalpies by 0.06 eV per atom and volumes by 1.7% on average. Its competing phases and elements may have used one too. Put on one zero, their energies agreed within 0.13 meV per atom in nine of ten, but about one magnetic run in fifty ended in another state."}, "notes": ["A learned potential took the relaxation's first steps, and DFT finished it. No distortion of lower symmetry was looked for, except any that an order of spins or orbitals brings, so the crystal may be unstable against one.", "The hull is built from a list of measured and predicted phases of these elements, in the same method. Most of those were relaxed by a learned potential and then loosely by DFT, which in a few left the potential's cell as it was.", "A label such as Cl1 counts that element's sites, in the structure's order.", "The formation energy is relative to bcc Cs, fcc Sr (ferromagnetic in r²SCAN+rVV10, unlike the real metal; the moments lower that metal by about 8 meV per Sr atom) and Cl₂ molecules.", "The relaxed crystal is itself among the listed phases, one from the Materials Project.", "The gap of a halide in r²SCAN+rVV10 is typically 25 to 35% too narrow, by our tests."], "caution": "Some of these results are doubtful; see the notes after them.", "values": {"formation_energy_eV_per_atom": -2.692, "energy_above_hull_meV_per_atom": 21, "cohesive_energy_eV_per_atom": 4.02, "band_gap_eV": 5.89, "gap_is_direct": false, "least_direct_gap_eV": 5.94, "density_g_per_cm3": 3.14, "volume_Å3_per_atom": 34.62, "magnetic_order": "none", "dimensions_of_bonding": 3, "is_polar": false, "nearest_neighbours_Å": {"Sr–Cl": 2.84, "Cs–Cl": 3.52}, "neighbours": {"Cs": "8 Cl (4 at 3.52 and 4 at 3.89 Å) [distorted CsCl₈ cube; 4 more Cl at 4.48 Å]", "Sr": "6 Cl (4 at 2.84 and 2 at 2.86 Å) [SrCl₆ octahedron]", "Cl1": "2 Sr at 2.86 Å (180° apart) and 4 Cs at 3.89 Å", "Cl2": "2 Sr at 2.84 Å (151° apart) and 2 Cs at 3.52 Å"}, "lowest_mixture_of_other_formulas": [{"formula": "CsSr2Cl5", "space_group": "P2_1/c", "share_of_atoms": 0.8, "formation_energy_eV_per_atom": -2.806, "structure_is_by_analogy": true}, {"formula": "CsCl", "space_group": "Pm-3m", "share_of_atoms": 0.2, "formation_energy_eV_per_atom": -2.341, "structure_is_from": "the Materials Project"}], "energy_above_that_mixture_meV_per_atom": 21}, "structure": {"cell": {"a": 7.775, "c": 5.727}, "sites": [["Cs", "2c", 0, 0.5, 0.5], ["Sr", "2a", 0, 0, 0], ["Cl", "2b", 0, 0, 0.5], ["Cl", "4g", 0.1861, 0.6861, 0]], "relaxed_in": "r²SCAN+rVV10", "before_relaxation": {"source": "a calculated one from the Materials Cloud three-dimensional crystals database, as copied in the data set Massive Atomic Diversity", "space_group": "P4/mbm", "cell": {"a": 7.75, "c": 5.693}, "sites": [["Cs", "2c", 0, 0.5, 0.5], ["Sr", "2a", 0, 0, 0], ["Cl", "2b", 0, 0, 0.5], ["Cl", "4g", 0.1848, 0.6848, 0]]}}, "notes_on_the_results": {"notes": ["Through its 6 Cl, Sr shares corners with 6 Sr (Sr–Cl–Sr 151 to 180°). That count leaves out Cs.", "Another structure of this formula, one from the Materials Project in space group Pnma, lies 2 meV per atom below the crystal, which counts as a tie, and has nearly the same volume.", "No moments survive from a start with parallel spins.", "The band gap is indirect, from Z to Γ. The least direct gap lies at Γ."]}, "run_times": {"relaxation_and_ground_state": ["r²SCAN+rVV10 single point, 2 runs (10 atoms): 10 s (24 k-points, spin-polarised) and 10 s (175 k-points) on 4 vCPUs (AMD EPYC).", "r²SCAN+rVV10 relaxation (10 atoms, 24 k-points, 6 steps): 14 s on 4 vCPUs (AMD EPYC).", "r²SCAN+rVV10 single point with band energies, 2 runs (10 atoms, 36 k-points): 10 s (bands at 6 k-points) and 13 s (bands at 39 k-points) on 4 vCPUs (AMD EPYC).", "Together these used 3.8 vCPU-minutes."]}}